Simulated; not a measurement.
{"formula": "C17H16AgClN2", "space_group": "P-1", "property": "band gap", "method": {"name": "HSE06, without phonons or spin–orbit coupling, but for the values that name the coupling", "program": "dft", "known_error": "In our tests on crystals of molecules or rare-gas atoms, HSE06's gap was 2 to 4.6 eV narrower than our G₀W₀'s and 3.8 narrower than one measured band gap, though 0.3 above one edge of absorption."}, "notes": ["Coordinates of k are in the reciprocal axes of the conventional cell."], "values": {"band_gap_eV": 4.52, "gap_type": "indirect, but nearly direct", "valence_top_at": "zone-boundary point k = (0.5, 0, 0)", "conduction_bottom_at": "zone-boundary point k = (0, 0.5, −0.5)", "least_direct_gap_eV": 4.54, "least_direct_gap_at": "zone-boundary point k = (0, 0.5, −0.5)", "band_gap_with_spin_orbit_eV": 4.5}, "structure": {"cell": {"a": 7.959, "b": 9.833, "c": 10.104, "alpha": 89.79, "beta": 69.09, "gamma": 86.29}, "sites": [["Ag", "2i", 0.0137, 0.1911, 0.4287], ["C", "2i", 0.0866, 0.3171, 0.2553], ["C", "2i", 0.102, 0.4713, 0.6365], ["C", "2i", 0.1224, 0.5015, 0.1162], ["C", "2i", 0.1961, 0.9011, 0.8353], ["C", "2i", 0.1941, 0.8508, 0.9646], ["C", "2i", 0.2356, 0.3986, 0.0383], ["C", "2i", 0.2764, 0.4406, 0.6607], ["C", "2i", 0.3101, 0.1546, 0.0828], ["C", "2i", 0.3482, 0.3064, 0.652], ["C", "2i", 0.359, 0.9282, 0.7304], ["C", "2i", 0.3708, 0.5464, 0.6852], ["C", "2i", 0.3544, 0.8294, 0.9898], ["C", "2i", 0.3915, 0.6158, 0.3098], ["C", "2i", 0.4637, 0.4817, 0.2998], ["C", "2i", 0.4824, 0.1408, 0.1134], ["C", "2i", 0.481, 0.0923, 0.2439], ["C", "2i", 0.4853, 0.7216, 0.3339], ["N", "2i", 0.0337, 0.45, 0.2481], ["N", "2i", 0.2106, 0.2873, 0.1248], ["H", "2i", 0.0464, 0.3762, 0.6215], ["H", "2i", 0.072, 0.9214, 0.8155], ["H", "2i", 0.0969, 0.6049, 0.0895], ["H", "2i", 0.0669, 0.8333, 0.0482], ["H", "2i", 0.1253, 0.5321, 0.5417], ["H", "2i", 0.2206, 0.0777, 0.1403], ["H", "2i", 0.2731, 0.2244, 0.6341], ["H", "2i", 0.2626, 0.6392, 0.298], ["H", "2i", 0.33, 0.3949, 0.9307], ["H", "2i", 0.3156, 0.651, 0.6914], ["H", "2i", 0.3381, 0.1398, 0.9696], ["H", "2i", 0.3593, 0.9675, 0.6298], ["H", "2i", 0.3512, 0.7947, 0.0928], ["H", "2i", 0.3539, 0.0674, 0.3238], ["H", "2i", 0.3906, 0.3986, 0.282], ["H", "2i", 0.428, 0.8256, 0.3408], ["Cl", "2i", 0.0516, 0.8986, 0.3405]], "relaxed_in": "r²SCAN+rVV10", "starting_structure": "a measured one from the Crystallography Open Database"}, "ground_state": {"method": "r²SCAN+rVV10", "program": "dft", "energy_above_hull_meV_per_atom": 200, "band_gap_eV": 3.54, "magnetic_order": "none"}, "notes_on_the_results": {"notes": ["The gap with spin–orbit coupling is HSE06's, less the 0.02 eV that the coupling takes from the gap in r²SCAN on this structure.", "The remaining notes are on the crystal's structure and ground state.", "Its volume ends 7% smaller than in the measured structure from which it began. The calculation leaves out thermal and zero-point expansion."]}, "run_times": {"this_property": ["HSE06 single point with band energies (74 atoms, 8 k-points, bands at 4 k-points): 39 s on 32 vCPUs (Intel Xeon).", "r²SCAN single point, 2 runs (74 atoms): 16 s (18 k-points) and 34 s (60 k-points) on 16 vCPUs.", "r²SCAN single point with band energies, 2 runs (74 atoms, 18 k-points): 46 s (bands at 29 k-points) and 56 s (bands at 70 k-points) on 16 vCPUs (Intel Xeon).", "r²SCAN+SOC single point with band energies (74 atoms, 18 k-points, with a search for the band edges over many further k-points): 64 s on 16 vCPUs (Intel Xeon).", "Together these used 78 vCPU-minutes.", "Of these, the runs added for a study of the band edges with spin–orbit coupling (methods run: r²SCAN, r²SCAN+SOC) used 58 vCPU-minutes.", "A calculation may also rest on runs that weren't added for it."]}}